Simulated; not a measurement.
{"formula": "SrMgAgAu2", "space_group": "I-4m2", "property": "electric field gradients and quadrupole couplings", "method": {"name": "r²SCAN", "program": "dft", "known_error": "These runs use's own PAW data, which differ from the ground state's."}, "notes": ["The gradients are for atoms at rest. Vzz is the tensor's principal value of largest size. A coupling is the size of eQVzz/h, for the isotope's tabulated quadrupole moment Q (Stone, IAEA, INDC(NDS)-0833, 2021).", "Spin–orbit coupling is left out, which can move the gradients at and beside Au. In our tests it moved some heavy elements' by next to nothing, and Bi's in Bi₂Se₃ by over half."], "caution": "Some of these results are doubtful; see the notes after them.", "values": {"sites": {"Sr": {"Vzz_1e21_V_per_m2": 3.67, "asymmetry": 0.0, "isotope": "87Sr", "quadrupole_coupling_size_MHz": 27.1, "highest_NQR_line_MHz": 4.51}, "Mg": {"Vzz_1e21_V_per_m2": -0.04}, "Ag": {"Vzz_1e21_V_per_m2": -1.43, "asymmetry": 0.0}, "Au": {"Vzz_1e21_V_per_m2": -24.6, "asymmetry": 0.35, "Vzz_axis": "along c (towards a neighbouring Au)", "isotope": "197Au", "quadrupole_coupling_size_MHz": 325, "highest_NQR_line_MHz": 166}}}, "structure": {"cell": {"a": 4.197, "c": 13.032}, "sites": [["Sr", "2a", 0, 0, 0], ["Mg", "2c", 0, 0.5, 0.25], ["Ag", "2d", 0, 0.5, 0.75], ["Au", "4e", 0, 0, 0.3931]], "relaxed_in": "r²SCAN", "starting_structure": "a calculated one from the Alexandria database"}, "ground_state": {"method": "r²SCAN", "program": "dft", "energy_above_hull_meV_per_atom": 25, "magnetic_order": "none"}, "notes_on_the_results": {"notes": ["By Löwdin's projections in the DFT code, Au's d orbitals hold 9.76 electrons, and dxy + dx²−y² − (dxz + dyz)/2 − dz² is +0.01, with z along the axis of Vzz. These counts move charge from anions to cations, so they compare only between sites with like neighbours, and to about 0.03 electron. A positive imbalance makes Vzz more positive, but uneven p orbitals, which aren't counted, often outweigh it.", "The gradient at Au is less sure than the known error says. Those of linear gold(I) were 11 to 38% too small, and those of square-planar gold(III) up to 1.9 mm/s off, most of all where the measured one is near zero.", "At Sr, Mg and Ag, a coarser mesh of k-points may change the gradient by up to a quarter, or by 0.04 × 10²¹ V/m² where it is small.", "At Mg the asymmetry comes out as 0.00, and 25Mg's coupling and highest NQR line as 0.176 and 0.053 MHz. Only Vzz is given as a value, and it shows only that the gradient is near zero, since in a metal so small a one may be mostly the k-mesh's noise."]}, "run_times": {"this_property": ["r²SCAN single point with electric field gradients (5 atoms, 4,000 k-points): 65 s on 4 vCPUs (Intel Xeon).", "r²SCAN single point with electric field gradients on a coarser k-mesh as a check (5 atoms, 1,728 k-points): 35 s on 4 vCPUs (Intel Xeon).", "r²SCAN single point (5 atoms, 800 k-points): 25 s on 4 vCPUs (AMD EPYC).", "Together these used 8.3 vCPU-minutes."]}}